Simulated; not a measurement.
{"formula": "BiSeI", "space_group": "Pnma", "property": "relaxed structure and ground state", "method": {"name": "vdW-DF2", "program": "VASP 6.6.1", "in_general": "The crystal is relaxed with density functional theory in VASP, a plane-wave PAW code, using vdW-DF2, a nonlocal van der Waals functional, with spin. DFT starts from a learned potential's guess (PET-MAD or PET-OMat) where that lies near the starting structure, and from the starting structure too where the guess goes far. A few collinear magnetic orders are tried wherever a moment survives, and the relaxation keeps the starting symmetry unless such an order lowers it. All this is at 0 K, for perfectly ordered crystals, without zero-point energy, spin–orbit coupling or a Hubbard U. VASP gives the energies, forces and stresses, and our own optimiser moves the atoms and the cell, with the stress corrected for the finite cutoff.", "caveats": ["Spin–orbit coupling, which is left out, may narrow or close this gap. In our tests on 266 insulators with bismuth, pooled over methods from PBE and r²SCAN to hybrids and G₀W₀, it took 0.45 eV off the gap in the median, and up to 1.7."]}, "structure": {"cell": {"a": 9.283, "b": 4.427, "c": 11.329}, "sites": [["Bi", "4c", 0.1136, 0.25, 0.1286], ["Se", "4c", 0.3297, 0.25, 0.4584], ["I", "4c", 0.0141, 0.25, 0.6754]], "relaxed_in": "vdW-DF2", "starting_structure": "a measured one from the Crystallography Open Database", "before_relaxation": {"space_group": "Pnma", "cell": {"a": 8.697, "b": 4.221, "c": 10.574}, "sites": [["Bi", "4c", 0.1285, 0.25, 0.1275], ["Se", "4c", 0.3306, 0.25, 0.4485], ["I", "4c", 0.0149, 0.25, 0.6718]]}}, "values": {"volume_Å3_per_atom": 38.79, "density_g_per_cm3": 5.92, "formation_energy_eV_per_atom": -0.41, "band_gap_eV": 1.33, "least_direct_gap_eV": 1.35, "magnetic_order": "none"}, "measured": ["Measured at an unlisted temperature: a = 8.697 Å, b = 4.221 Å and c = 10.574 Å (Braun and DiSalvo, Acta Crystallographica C, 2000; COD 2010577). The relaxed volume is 19.9% larger. In the measured cell, the relaxed fractional coordinates put every atom within 0.13 Å of its measured place."], "notes_on_the_results": {"notes": ["Relaxed BiSeI: space group Pnma, 12 atoms in the primitive cell, 38.79 Å³ per atom, 5.92 g/cm³", "Neighbours: Bi has 3 Se (1 at 2.81 and 2 at 2.98 Å) and 2 I at 3.35 Å. Se has 3 Bi (1 at 2.81 and 2 at 2.98 Å). I has 2 Bi at 3.35 Å (83° apart).", "The strongest bonds, judged by their lengths, form chains, and the shortest contact between those is Se–I at 3.82 Å.", "DFT ends in this structure both from the starting structure and from a learned potential's guess.", "Formation energy: −0.410 eV per atom, from rhombohedral Bi (space group R-3m), trigonal Se (space group P3_121) and solid I₂ (space group Cmce).", "Magnetism: no moments survive from a start with parallel spins.", "Band gap (vdW-DF2): 1.33 eV, indirect, from a point near k = (0.36, 0, 0.16) to a point near k = (0.35, 0, 0.42). At their nearest, the two edges' k-points lie 0.14 Å⁻¹ apart. The least direct gap is 1.35 eV, at a point near k = (0.32, 0, 0.39). Spin–orbit coupling, which is left out, may narrow or close this gap. In our tests on 266 insulators with bismuth, pooled over methods from PBE and r²SCAN to hybrids and G₀W₀, it took 0.45 eV off the gap in the median, and up to 1.7. Here k is in the reciprocal axes of the conventional cell."]}, "run_times": {"this_calculation": ["VASP, vdW-DF2 single point, 2 runs (12 atoms, spin-polarised, light settings): 45 s (16 k-points) and 1.9 min (12 k-points) on 16 vCPUs (AMD EPYC).", "The learned potential PET-OMat, finite-difference Hessian to precondition DFT's relaxation, 4 runs (12 atoms): 6 to 10 s each on 4 vCPUs (AMD EPYC), summing to 31 s.", "VASP, vdW-DF2 relaxation, 4 runs (12 atoms): from 2.9 min (8 k-points, 3 steps) to 8.3 min (12 k-points, 6 steps) on 16 vCPUs, summing to 18 min.", "VASP, vdW-DF2 single point with band energies (12 atoms, 24 k-points, bands at 184 k-points): 6.6 min on 16 vCPUs (Intel Xeon).", "Together these used 7.4 vCPU-hours."]}}